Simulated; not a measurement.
{"formula": "Ti5Fe4Al", "space_group": "P4/mmm", "property": "optical response and colour of a metal", "method": {"name": "r²SCAN", "program": "dft", "known_error": "In our tests on 21 metals, its reflectance near 633 nm missed the measured one by 4 percentage points in the median, but by 19 to 28 in copper, TiN and AuAl₂, and in an earlier test by 38 in VN."}, "notes": ["The spectrum is that of independent particles, without local fields or spin–orbit coupling. The free electrons' damping isn't calculated, but taken as 0.1 eV. The transitions between bands are smeared by 0.1 eV, and their lifetimes, which would smooth peaks and dips, are left out.", "A reflectance is a flat surface's at normal incidence, and the colour is that of its mirror reflection in daylight. They and ε are means over polarisations. The film is free-standing and has that mean ε, and the sunlight is AM1.5G. The sphere is far smaller than the wavelength, and a value for a range is a mean over photon energy. The dip is the lowest clear local minimum from 390 to 750 nm, and its place is only rough.", "These are the figures of the magnetic order that is given, and can change much with that order. The plasma energy and colour can be far off if the moments are false.", "The lowest plasmon is taken as the first energy at which ε₁ rises through zero with an ε₂ under 2, or under 5 if that zero is sharp. The strongest peak of energy loss can lie far higher. Over 8 eV ε₁ often grazes zero, so the plasmon can be many eV wide, and another zero could have counted. Its energy hasn't been tested against measurement.", "The remaining notes are on the crystal's structure and ground state.", "r²SCAN puts the magnetic metals Cr, Fe and Co too low in energy beside many of their compounds, so one that has been made can seem unstable, most of all where that element is among its competing phases.", "r²SCAN can give a metal moments that are too large, or that the real one lacks, and can choose the wrong order."], "caution": "The crystal's structure or ground state is in some doubt; see the notes after the results.", "structure": {"cell": {"a": 3.036, "c": 15.182}, "sites": [["Ti", "1a", 0, 0, 0], ["Ti", "2g", 0, 0, 0.1949], ["Ti", "2g", 0, 0, 0.3854], ["Fe", "2h", 0.5, 0.5, 0.0984], ["Fe", "2h", 0.5, 0.5, 0.2976], ["Al", "1d", 0.5, 0.5, 0.5]], "relaxed_in": "r²SCAN", "starting_structure": "a calculated one from the Alexandria database"}, "values": {"unscreened_plasma_energy_of_free_electrons_eV": 3.66, "least_unscreened_plasma_energy_over_polarisations_eV": 2.33, "polarisation_of_plasmon_and_onset": "across c", "lowest_plasmon_eV": 15.73, "interband_onset_eV": null, "reflectance_percent": {"450 nm": 48, "550 nm": 51, "633 nm": 53, "650 nm": 54}, "permittivity_at_633_nm": {"ε1": 3.3, "ε2": 22}, "dip_in_reflectance": {"wavelength_nm": 440, "reflectance_percent": 48}, "interband_ε2": {"0.5 eV": 61, "0.75 eV": 40, "1 eV": 31, "1.25 eV": 31, "1.5 eV": 29, "2 eV": 22, "3 eV": 20, "5 eV": 8.1}, "colour_CIELAB": {"L*": 77, "a*": 1, "b*": 2, "C*": 3}, "sunlight_absorbed_by_an_opaque_piece_percent": 43, "daylight_through_a_10_nm_film_percent": 22, "width_of_hyperbolic_range_eV": 0.0, "absorption_of_a_small_sphere_in_water_um2_per_um3": {"400 to 700 nm": 11, "700 to 1350 nm": 4.8}, "mean_interband_ε2_from_800_to_2500_nm": 36}, "ground_state": {"method": "r²SCAN", "program": "dft", "energy_above_hull_meV_per_atom": 19, "magnetic_order": "ferrimagnetic", "kind_of_order_is_decided_in_this_method": false}, "notes_on_the_results": {"notes": ["The free electrons' plasma energy is 3.66 eV (4.2 across c and 2.3 along c). The plasmon is given for light polarised across c, where the crystal conducts best. That polarisation's ε₁ first rises through zero at 0.94 eV, but with an ε₂ of 30 that is too damped to count as a plasmon. The lowest zero that is sharp, or has little loss, is the plasmon at 15.73 eV.", "Up to 8 eV, the mean ε₂ of the transitions between bands has a local peak of 22 at 3.3 eV. For light polarised across c, the ε₂ of the transitions between bands is already over 1 at 0.3 eV, the lowest energy that is looked at, so no onset is given. A clear window, in which it stays under 1 just above the plasmon, is looked for only where the plasmon lies under 5 eV.", "The absorption of a small sphere of it in water has no strong, clear peak between 0.5 and 5 eV, but rises to 60 μm² per μm³ by 5 eV. The sphere's plasmon needs ε₁ near −3.5 and a small ε₂.", "From 0.3 eV, the lowest energy that is looked at, to 0.63 eV, ε₁ is negative for one polarisation and positive for another, and that is the widest of several such stretches. But to count as hyperbolic it has to be larger in size than ε₂ in both, and no such range is 0.05 eV wide. Within that stretch it comes nearest at 0.40 eV, where ε is −80 + 83i across c and 34 + 98i along c.", "The remaining notes are on the crystal's structure and ground state.", "The magnetic order is undecided, since the lowest states are too close to rank with confidence."]}, "run_times": {"this_property": ["r²SCAN single point with independent-particle optics (10 atoms, 676 k-points, 338-point k-mesh for the optics, 158 bands, k·p interpolation between the k-points, spin-polarised): 82 s on 16 vCPUs (AMD EPYC)."]}}